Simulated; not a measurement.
{"step": "CHCHO* → CHCO* + H*", "face": "W(110)", "about": "Part of a network of reactions for the thermal atomic layer deposition of W on itself. The slab was cut from the crystal at rev-vdW-DF2's lattice (a = 3.172 Å), and is 6.7 Å thick, with its lowest 50% of atoms held. In rev-vdW-DF2's tests of this slab with Cl, CO and an adatom, a finer k-mesh than the energies' moved an energy of adsorption by up to 0.04 eV (2.1%), a wider cell (where the site was the same) by 0.010 eV (0.5%), and more held layers by 0.02 eV (0.8%), where the percentages are of those energies' mean size.", "method": "Plane-wave PAW DFT in our DFT code. rev-vdW-DF2 made the structures and vibrations, from starts that learned potentials proposed, and r²SCAN+rVV10, optB88-vdW and RPBE are single points on those structures. optB88-vdW is close kin to rev-vdW-DF2, so their agreement shows little, and RPBE has no dispersion, so it binds large fragments too weakly. A star marks what is adsorbed. Each fragment is alone in its cell on a clean face, where a film that grows is crowded and rough. Energies are electronic, with no zero-point energy unless they say so. The slab is W64, with its lowest 32 atoms held, in a cell of 1.14 nm² by 22.5 Å, with a dipole correction. Its k-mesh is 3×3 for structures and 3×3 for energies, which are extrapolated from a Gaussian smearing of 0.2 eV. Each energy had a search for lower electronic states. rev-vdW-DF2's also tested for a magnet, and the other methods have spin only where it found one. Wavenumbers are with the slab held still, so by the reduced mass the stretch of a bond to one of its atoms is too low, by up to about half where that atom is much the lighter. Reactants and products are each at their lowest found, and apart, from runs that aren't among those timed here. Atoms count as bonded within 1.22 times the sum of their covalent radii plus 0.1 Å, and hollows of different stacking aren't told apart.", "search": "The learned potential PET-MAD began 18 scans and 40 guesses with the bonds half made, and refined the lowest, which it also tried at 24 other places. Another learned potential climbed from 32 copies of the lowest tops. DFT tried 1 of the lowest paths, and a lower one may exist. Moves between sites and conformers are taken to be faster than the step. One calculator jumped between all these structures, which is the likely cause of any warning on its trajectory's energy.", "known_errors": ["Against 15 barriers of small molecules on Ru, Rh, Ir and NiAl, derived from measurements (three are those of functionals that match molecular beams, one of them RPBE), the mean absolute error was 0.41 eV (46% of the mean size) in rev-vdW-DF2, 0.50 (55%) in r²SCAN+rVV10, 0.35 (39%) in optB88-vdW and 0.16 (18%) in RPBE. On average rev-vdW-DF2 put the 7 from the gas 0.56 eV (77%) too low, the 5 splittings on the surface 0.29 eV (31%) too low and the 3 recombinations 0.28 eV (22%) too high. In rev-vdW-DF2, 29 differences between them of over 0.2 eV (0.87 on average) were 58% off, and 86% had the right sign. So rev-vdW-DF2 missed our pass mark (0.2 eV and 25%, with differences under 50% off and 85% right in sign). RPBE met it. Trends between faces are barely tested. No measured case had a halogen, a precursor or a large ligand, or was on Mo or a silicide.", "A random 162 steps were searched again on PET-MAD alone, about three times as hard and from another seed. In rev-vdW-DF2 its top was over 0.1 eV lower (about 14% of a typical barrier) in 24, and that much higher in 11. Only 10 of the lower ones were converged saddles that lead to the products, and those were at most 0.5 eV lower.", "As a test of the program alone, VASP made r²SCAN+rVV10 single points on the same structures for 1099 steps of smaller fragments without spin. Its barriers differed from our DFT code's by a mean 0.004 eV (0.6% of their mean size), and by at most 0.03."], "outcome": "The top is a saddle that was converged on DFT's forces, with a negative curvature along its mode. DFT relaxations from its two sides gave the structures before and after it. Those could stop at 0.05 eV/Å, so either may be a shelf and no true minimum.", "top_above_the_reactants_eV": {"rev-vdW-DF2": 0.57, "r²SCAN+rVV10": 0.61, "optB88-vdW": 0.61, "RPBE": 0.51, "range": "0.10 eV, 17% of their mean size (0.04 eV without RPBE)"}, "reaction_energy_eV": {"rev-vdW-DF2": -0.58, "r²SCAN+rVV10": -0.66, "optB88-vdW": -0.54, "RPBE": -0.69, "range": "0.15 eV, 24% of their mean size (0.12 eV without RPBE)", "signs": "agree"}, "rates": {"about": "By transition-state theory, at kT/h over the highest in free energy of the top and the two sides, with no tunnelling, diffusion or count of equivalent paths. Where two fragments meet, a constant is per site, and is to be multiplied by both coverages. The adsorbate's atoms vibrate harmonically on a rigid slab, with imaginary modes and those under 50 cm⁻¹ raised to that, which understates the entropy of what is loosely bound.", "°C": [200, 300, 400], "forward": {"rev-vdW-DF2_zero_point_change_to_the_top_eV": -0.12, "rev-vdW-DF2_prefactor_over_the_top_at_300_°C_per_s": "6.8e+12", "log10_rate_constant_per_s": {"rev-vdW-DF2": [8.0, 8.8, 9.5], "r²SCAN+rVV10": [7.6, 8.5, 9.2], "optB88-vdW": [7.5, 8.5, 9.2], "RPBE": [8.7, 9.4, 10.0], "range": [1.2, 0.9, 0.8], "range_without_RPBE": [0.5, 0.3, 0.3]}}, "backward": {"rev-vdW-DF2_zero_point_change_to_the_top_eV": -0.01, "rev-vdW-DF2_prefactor_over_the_top_at_300_°C_per_s": "5.7e+12", "log10_rate_constant_per_s": {"rev-vdW-DF2": [0.5, 2.7, 4.2], "r²SCAN+rVV10": [-0.7, 1.7, 3.3], "optB88-vdW": [0.6, 2.7, 4.2], "RPBE": [0.0, 2.3, 3.8], "range": [1.3, 1.0, 0.9], "range_without_RPBE": [1.3, 1.0, 0.9]}}}, "in_rev-vdW-DF2": {"apart": {"CHCHO*": "C to 3 W; C to 2 W; O to 2 W", "CHCO*": "C to 3 W (×2); O to 1 W", "H*": "H to 3 W"}, "along_the_path": {"before": {"eV_against_the_top_on_the_structures_mesh": -0.58, "parting_C3–H4_Å": 1.1, "bonded": "C to 3 W; C to 2 W; O to 2 W"}, "top": {"eV_against_the_top_on_the_structures_mesh": 0.0, "parting_C3–H4_Å": 1.37, "bonded": "C to 3 W; C to 2 W; H to 1 W; O to 1 W"}, "after": {"eV_against_the_top_on_the_structures_mesh": -1.14, "parting_C3–H4_Å": 3.2, "bonded": "C to 3 W (×2); H to 3 W; O to 1 W"}}, "at_the_top": {"bonds_to_the_slab_Å": {"C1–W(s)": [2.22, 2.22, 2.44], "C3–W(s)": [2.11, 2.25], "H4–W(s)": [1.85], "O5–W(s)": [2.1]}, "own_bonds_Å": {"C1–H2": 1.1, "C1–C3": 1.47, "C3–H4": 1.37, "C3–O5": 1.32}, "bader_charge_e": -1.5, "bader_charges_e": {"C1": -0.69, "H2": 0.07, "C3": 0.26, "H4": -0.1, "O5": -1.04}, "work_function_eV": {"clean": 5.02, "with_it": 4.97}, "d_band_centre_of_the_bonded_atoms_when_clean_eV": 0.0, "largest_move_of_a_slab_atom_Å": 0.15, "wavenumbers_cm-1": "486i 180 269 297 379 459 542 666 702 856 952 1025 1272 1666 2934", "structure_Å": "C1 0.00 0.00 1.56; H2 -0.49 0.29 2.51; C3 1.44 -0.30 1.63; H4 2.21 0.82 1.79; O5 2.12 -1.29 2.16; W(s) -0.34 -1.56 0.02; W(s) -1.20 1.08 0.04; W(s) 1.57 1.13 0.08; W(s) 2.52 -1.59 0.13"}}, "run_times": ["a search for a fragment's poses with the learned potential PET-MAD (69 atoms): 256 s on 16 vCPUs (Intel Xeon).", "a search for a step's saddles with the learned potential PET-MAD (69 atoms): 337 s on 16 vCPUs (AMD EPYC).", "rev-vdW-DF2 search for a saddle and its ends in our DFT code, with the learned potential PET-MAD choosing the steps (69 atoms): 814 s on 16 vCPUs (AMD EPYC).", "rev-vdW-DF2 relaxation of a slab in our DFT code (64 atoms): 78 s on 16 vCPUs (Intel Xeon).", "rev-vdW-DF2 single point on a slab in our DFT code, with a search for lower electronic states, 3 runs (64 to 69 atoms): 35 to 558 s each on 16 vCPUs (AMD EPYC, Intel Xeon).", "r²SCAN+rVV10 single point on a slab in our DFT code, with a search for lower electronic states, 2 runs (64 to 69 atoms): 196 to 198 s each on 16 vCPUs (AMD EPYC, Intel Xeon).", "optB88-vdW single point on a slab in our DFT code, with a search for lower electronic states, 2 runs (64 to 69 atoms): 75 to 162 s each on 16 vCPUs (AMD EPYC, Intel Xeon).", "RPBE single point on a slab in our DFT code, with a search for lower electronic states, 2 runs (64 to 69 atoms): 36 to 39 s each on 16 vCPUs (AMD EPYC).", "searches for saddles and their ends with a learned potential, and not DFT (69 atoms): 18 s on one shared H100.", "rev-vdW-DF2 force constants of an adsorbate by finite differences in our DFT code (69 atoms): 1,023 s on 16 vCPUs (AMD EPYC)."]}